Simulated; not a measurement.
{"material": "amorphous Ga₀.₆Zr₀.₄O₁.₄₆N₀.₁₆ on monolayer WSe₂", "family": "amorphous insulators on monolayer channels", "design": {"channel": "WSe2", "host": "Ga", "guest": "Zr", "share": 0.4, "nitrogen": 0.1}, "what": "one periodic stack of amorphous Ga₀.₆Zr₀.₄O₁.₄₆N₀.₁₆ and monolayer WSe₂, with two interfaces", "formula": "Ga30W12Zr20H8N8O77Se24", "method": "A stack is periodic, with one perfect trigonal prismatic sheet of 12 formula units between the two faces of a film of the insulator. The film was melted and quenched alone by the learned potential PET-MAD, with every mass set to 25 u, and four hydrogens on each face, which extra anions balance (two H₂O in an oxide). Restraints kept it within 21 Å, the anions apart, and each hydrogen on an anion near its face. That potential, with D3's dispersion, laid the sheet on the film and set the stack's height. Then r²SCAN+rVV10 relaxed its atoms for up to about eight steps at Γ, and r²SCAN at one other k-point lined up the sheet and the film's middle by the potentials at their atoms. The insulator's edges are medians over 6 cells of the glass alone, which PET-MAD quenched and r²SCAN relaxed. They are from PBE0 with 1/ε∞ of exact exchange, in one snapshot of PET-MAD's zero-point and 300 K vibrations. The sheet is cut from the 2H crystal, as r²SCAN+rVV10 relaxes that. Its edges are the free sheet's in HSE06, each moved as spin–orbit coupling moves r²SCAN's. The code is our DFT code, but for the crystal, the spin–orbit shifts and the glass's ε∞, which are VASP's.", "check_against_measurements": {"summary": "This method failed its check, against 20 barriers for holes by photoemission on MoS₂ and WS₂ of one or more layers. A change of insulator was 1.31 eV off (root mean square), where 0.5 was allowed and predicting no change gives 1.28. The values were 1.0 eV off, and the worst, one each of TiO₂ and ZnO, 2.5 eV. Three changes of channel on silica were 0.95 eV off, against 0.57. Six conduction edges by internal photoemission were from 0.4 eV too low to 1.4 eV too high. These figures are from before hydrogen was tethered to the anions in the melt. The channel's gap, which the barrier for electrons subtracts, is unchecked, as are the density, the permittivity and the bonds.", "properties": {}}, "caveats": ["The barriers rest on the dipoles of the film's faces, which the potential and the assumed amount of hydrogen set, and the standard errors leave that out. The potential feels no long-range field, and nothing keeps a film unpolarised. So a stack's barriers are for the film's middle, between faces whose own can differ by 2 eV. An insulator that is grown on a sheet may meet it quite differently, and its screening of the sheet's gap isn't included.", "A stack has a gap if r²SCAN gives it over 0.3 eV at its one k-point. The others are averaged in, and the mean is unsound if they are the majority.", "By our own rule, a cell is partly crystallised if its cations' strongest Bragg peak is over half a perfect crystal's. Glassy ones have 0.15 to 0.4 of it, and some lie between.", "The hybrid's gaps of these glasses can miss those of real films by about 2 eV either way. Silica's is 9.9 eV against a measured 8.9 (Afanas'ev and Stesmans, 2000).", "The quick quench leaves defects in some films, such as molecules of water, or silicon with under four anions."], "this_stack": {"electron_barrier_ev": 0.558, "hole_barrier_ev": 2.56, "r2scan_gap_at_one_k_point_ev": 2.234}, "mean_of_all_stacks": {"electron_barrier_ev": 0.635, "hole_barrier_ev": 2.481, "percent_with_a_gap": 100.0}, "partly_crystallised": false, "strongest_bragg_peak_of_the_cations": 0.143, "closest_pair_across_without_hydrogen": {"atoms": "Se–O", "angstrom": 2.96}, "hydrogens_on_no_anion": 0, "oxygens_with_two_or_more_hydrogens": 1, "quench_ps": 15.3, "structure_from_learned_potential": {"lattice_angstrom": [[11.424, 0.0, 0.0], [-5.712, 9.894, 0.0], [0.0, 0.0, 24.276]], "sites_fractional": [["W", 0.1855, 0.6838, 0.0663], ["Se", 0.8517, 0.3485, 0.9997], ["Se", 0.8523, 0.3511, 0.1356], ["W", 0.3515, 0.0171, 0.0662], ["Se", 0.0188, 0.6821, 0.9977], ["Se", 0.0188, 0.6856, 0.1345], ["W", 0.1859, 0.1842, 0.0657], ["Se", 0.8522, 0.8538, 0.9977], ["Se", 0.8532, 0.8524, 0.1302], ["W", 0.3525, 0.5171, 0.066], ["Se", 0.0201, 0.1863, 0.9967], ["Se", 0.0188, 0.1835, 0.1348], ["W", 0.5186, 0.8506, 0.0658], ["Se", 0.1853, 0.5167, 0.9977], ["Se", 0.1862, 0.5178, 0.1349], ["W", 0.5189, 0.3506, 0.0668], ["Se", 0.1871, 0.0187, 0.9965], ["Se", 0.1843, 0.0167, 0.1343], ["W", 0.6839, 0.6829, 0.0644], ["Se", 0.3541, 0.3511, 0.9979], ["Se", 0.3513, 0.3501, 0.1349], ["W", 0.8518, 0.0211, 0.0652], ["Se", 0.5175, 0.6836, 0.9964], ["Se", 0.5201, 0.6842, 0.1338], ["W", 0.6846, 0.183, 0.0673], ["Se", 0.3515, 0.8503, 0.9975], ["Se", 0.352, 0.8505, 0.1347], ["W", 0.8519, 0.517, 0.0668], ["Se", 0.5193, 0.1843, 0.9983], ["Se", 0.5175, 0.1833, 0.1354], ["W", 0.0212, 0.8518, 0.0647], ["Se", 0.6851, 0.5154, 0.9975], ["Se", 0.6861, 0.5193, 0.1347], ["W", 0.0193, 0.3507, 0.0669], ["Se", 0.6839, 0.0182, 0.997], ["Se", 0.6849, 0.0161, 0.1351], ["O", 0.1934, 0.9498, 0.3981], ["O", 0.6548, 0.4936, 0.5675], ["O", 0.2878, 0.6146, 0.5783], ["Ga", 0.2999, 0.4554, 0.5794], ["O", 0.2688, 0.0347, 0.6053], ["O", 0.0368, 0.0952, 0.4677], ["O", 0.2589, 0.302, 0.8715], ["Ga", 0.4642, 0.5762, 0.7041], ["Ga", 0.3875, 0.7466, 0.3165], ["Ga", 0.7477, 0.5581, 0.8549], ["O", 0.5159, 0.9636, 0.6857], ["Zr", 0.9486, 0.9488, 0.5293], ["O", 0.1741, 0.992, 0.27], ["O", 0.4839, 0.7368, 0.2614], ["Zr", 0.8193, 0.6987, 0.7356], ["O", 0.4701, 0.4258, 0.7295], ["O", 0.8428, 0.5672, 0.785], ["O", 0.4986, 0.0753, 0.3625], ["O", 0.1189, 0.3643, 0.5477], ["O", 0.2873, 0.2941, 0.4822], ["Ga", 0.3408, 0.7617, 0.5077], ["Ga", 0.2261, 0.1183, 0.4446], ["Ga", 0.8283, 0.1581, 0.2909], ["O", 0.491, 0.8109, 0.3822], ["O", 0.142, 0.693, 0.5112], ["N", 0.8384, 0.4615, 0.8809], ["Ga", 0.1736, 0.5536, 0.4128], ["Ga", 0.5528, 0.7296, 0.8074], ["O", 0.1903, 0.9915, 0.5028], ["O", 0.4248, 0.188, 0.4545], ["Ga", 0.1212, 0.8139, 0.4626], ["Zr", 0.9245, 0.4368, 0.8004], ["O", 0.023, 0.2074, 0.6759], ["Zr", 0.3842, 0.0618, 0.5359], ["O", 0.8002, 0.0212, 0.7408], ["O", 0.0083, 0.2318, 0.2979], ["Ga", 0.5663, 0.7053, 0.564], ["Ga", 0.8456, 0.7951, 0.4139], ["O", 0.3236, 0.6241, 0.4576], ["O", 0.7122, 0.7247, 0.8004], ["O", 0.75, 0.7752, 0.554], ["O", 0.4874, 0.1896, 0.6935], ["O", 0.6863, 0.3154, 0.6296], ["O", 0.5466, 0.7535, 0.7296], ["Ga", 0.207, 0.1499, 0.6221], ["Ga", 0.623, 0.5311, 0.3704], ["O", 0.6021, 0.1313, 0.5357], ["N", 0.718, 0.1087, 0.4357], ["Ga", 0.2444, 0.5956, 0.7768], ["O", 0.5449, 0.5765, 0.6371], ["O", 0.7378, 0.5348, 0.677], ["O", 0.3908, 0.5753, 0.8073], ["O", 0.9543, 0.8126, 0.4721], ["O", 0.601, 0.1034, 0.7744], ["O", 0.4657, 0.2641, 0.5645], ["O", 0.6595, 0.3824, 0.4728], ["Zr", 0.942, 0.5217, 0.675], ["O", 0.5281, 0.7944, 0.618], ["O", 0.1192, 0.0328, 0.6837], ["Ga", 0.3488, 0.9322, 0.3875], ["N", 0.1632, 0.2579, 0.7674], ["Zr", 0.0712, 0.5341, 0.5625], ["Zr", 0.4931, 0.3952, 0.4966], ["O", 0.5387, 0.8177, 0.506], ["O", 0.967, 0.88, 0.7703], ["O", 0.8244, 0.8149, 0.2492], ["O", 0.3561, 0.1408, 0.7933], ["Zr", 0.7255, 0.3551, 0.5472], ["O", 0.7787, 0.2794, 0.2739], ["Ga", 0.8769, 0.8653, 0.8386], ["O", 0.2815, 0.5387, 0.7039], ["O", 0.9386, 0.0525, 0.8334], ["Zr", 0.9417, 0.2022, 0.6006], ["N", 0.9356, 0.6035, 0.2934], ["O", 0.1294, 0.654, 0.6337], ["O", 0.6216, 0.3766, 0.3463], ["O", 0.8957, 0.5474, 0.5839], ["O", 0.3204, 0.7891, 0.7881], ["N", 0.7276, 0.9804, 0.3113], ["N", 0.0742, 0.356, 0.4212], ["Ga", 0.6685, 0.022, 0.5061], ["O", 0.7873, 0.8094, 0.6711], ["Zr", 0.3406, 0.7858, 0.64], ["Zr", 0.0911, 0.2744, 0.8414], ["O", 0.2168, 0.5846, 0.3354], ["O", 0.8021, 0.6295, 0.3885], ["Ga", 0.8505, 0.7081, 0.308], ["O", 0.7108, 0.8359, 0.426], ["Ga", 0.1016, 0.6751, 0.3297], ["Ga", 0.5154, 0.704, 0.4373], ["Zr", 0.0077, 0.0667, 0.7387], ["Ga", 0.1193, 0.8822, 0.6481], ["N", 0.3038, 0.3378, 0.6353], ["Ga", 0.8132, 0.4226, 0.3175], ["Zr", 0.3935, 0.3313, 0.8083], ["O", 0.9385, 0.8757, 0.3483], ["O", 0.1142, 0.4647, 0.8276], ["O", 0.1059, 0.6736, 0.4076], ["Zr", 0.8103, 0.6734, 0.6071], ["Zr", 0.3954, 0.0244, 0.7444], ["O", 0.2596, 0.8814, 0.6902], ["Ga", 0.6796, 0.967, 0.3841], ["O", 0.6555, 0.65, 0.3131], ["Zr", 0.6653, 0.1821, 0.6877], ["O", 0.4513, 0.5357, 0.5341], ["Zr", 0.6059, 0.237, 0.4053], ["O", 0.8261, 0.3416, 0.7288], ["O", 0.971, 0.3878, 0.6265], ["O", 0.9685, 0.7223, 0.6792], ["O", 0.8181, 0.3536, 0.3876], ["O", 0.0663, 0.5589, 0.7423], ["O", 0.2854, 0.4138, 0.3257], ["Ga", 0.1106, 0.2729, 0.3573], ["Ga", 0.8829, 0.2833, 0.4393], ["O", 0.6165, 0.8879, 0.8456], ["Ga", 0.1999, 0.3463, 0.6974], ["Ga", 0.6629, 0.8072, 0.2816], ["Zr", 0.5381, 0.3857, 0.6445], ["Ga", 0.1212, 0.2798, 0.4817], ["O", 0.5685, 0.4364, 0.8452], ["Zr", 0.7357, 0.0633, 0.8103], ["O", 0.3636, 0.8809, 0.5705], ["Zr", 0.6708, 0.9008, 0.6742], ["O", 0.7595, 0.1, 0.6413], ["O", 0.5247, 0.5413, 0.4291], ["O", 0.8946, 0.359, 0.5123], ["O", 0.3542, 0.9057, 0.4635], ["O", 0.8251, 0.0482, 0.5418], ["Ga", 0.117, 0.9973, 0.3379], ["O", 0.9947, 0.8421, 0.5875], ["O", 0.2806, 0.8299, 0.3209], ["O", 0.0553, 0.1105, 0.5813], ["O", 0.8774, 0.2497, 0.8358], ["O", 0.1816, 0.1628, 0.3733], ["N", 0.8471, 0.7315, 0.8879], ["H", 0.2602, 0.4872, 0.3192], ["H", 0.2483, 0.9745, 0.2727], ["H", 0.8111, 0.7731, 0.2134], ["H", 0.3022, 0.3846, 0.2907], ["H", 0.9097, 0.5171, 0.9096], ["H", 0.7788, 0.371, 0.8993], ["H", 0.3697, 0.8075, 0.8225], ["H", 0.9266, 0.7445, 0.911]]}, "structure_after_r2scan": {"lattice_angstrom": [[11.424, 0.0, 0.0], [-5.712, 9.894, 0.0], [0.0, 0.0, 24.276]], "sites_fractional": [["W", 0.2779, 0.758, 0.0757], ["Se", 0.9451, 0.4245, 0.0078], ["Se", 0.9454, 0.4247, 0.1455], ["W", 0.4447, 0.0914, 0.0754], ["Se", 0.1108, 0.757, 0.0067], ["Se", 0.112, 0.7595, 0.1447], ["W", 0.278, 0.2583, 0.075], ["Se", 0.9449, 0.9256, 0.0062], ["Se", 0.9482, 0.9278, 0.1434], ["W", 0.4441, 0.5912, 0.0755], ["Se", 0.111, 0.2588, 0.0063], ["Se", 0.1118, 0.2581, 0.1444], ["W", 0.6108, 0.9252, 0.0756], ["Se", 0.278, 0.5915, 0.0067], ["Se", 0.2778, 0.5915, 0.1447], ["W", 0.6092, 0.423, 0.0761], ["Se", 0.2788, 0.092, 0.0061], ["Se", 0.2782, 0.0918, 0.144], ["W", 0.7789, 0.7595, 0.0755], ["Se", 0.4448, 0.4251, 0.0064], ["Se", 0.4431, 0.4243, 0.1446], ["W", 0.9452, 0.0923, 0.0752], ["Se", 0.6117, 0.7585, 0.0066], ["Se", 0.6106, 0.7585, 0.1434], ["W", 0.7778, 0.2587, 0.0765], ["Se", 0.4443, 0.9244, 0.0066], ["Se", 0.4442, 0.9249, 0.1447], ["W", 0.9457, 0.5912, 0.0764], ["Se", 0.6116, 0.2583, 0.007], ["Se", 0.6102, 0.2571, 0.1452], ["W", 0.1123, 0.9255, 0.0749], ["Se", 0.777, 0.5898, 0.0084], ["Se", 0.7774, 0.59, 0.1442], ["W", 0.1117, 0.425, 0.0759], ["Se", 0.7775, 0.0924, 0.007], ["Se", 0.7786, 0.0916, 0.1448], ["O", 0.1697, 0.9296, 0.3957], ["O", 0.6318, 0.4744, 0.5655], ["O", 0.2649, 0.5966, 0.5751], ["Ga", 0.277, 0.4369, 0.5773], ["O", 0.2457, 0.0166, 0.6027], ["O", 0.0133, 0.0765, 0.4648], ["O", 0.2408, 0.2894, 0.8681], ["Ga", 0.4422, 0.5594, 0.7019], ["Ga", 0.3621, 0.7251, 0.314], ["Ga", 0.73, 0.5455, 0.8552], ["O", 0.4948, 0.9471, 0.6833], ["Zr", 0.9252, 0.9298, 0.5266], ["O", 0.1381, 0.9575, 0.2677], ["O", 0.4565, 0.7084, 0.2598], ["Zr", 0.7979, 0.6823, 0.734], ["O", 0.449, 0.4088, 0.7266], ["O", 0.8219, 0.5531, 0.7847], ["O", 0.4737, 0.0562, 0.3603], ["O", 0.0968, 0.3463, 0.5452], ["O", 0.2643, 0.2739, 0.4803], ["Ga", 0.3168, 0.7417, 0.5058], ["Ga", 0.2033, 0.0986, 0.4421], ["Ga", 0.8014, 0.1338, 0.2872], ["O", 0.4638, 0.791, 0.3801], ["O", 0.1169, 0.6737, 0.5087], ["N", 0.8196, 0.4479, 0.8819], ["Ga", 0.1483, 0.5335, 0.4103], ["Ga", 0.5315, 0.7134, 0.8041], ["O", 0.1669, 0.9726, 0.5004], ["O", 0.4019, 0.1692, 0.4524], ["Ga", 0.0975, 0.7951, 0.4599], ["Zr", 0.9019, 0.4205, 0.7992], ["O", 0.9994, 0.1896, 0.6723], ["Zr", 0.3605, 0.042, 0.5337], ["O", 0.7758, 0.0055, 0.738], ["O", 0.9805, 0.2015, 0.2964], ["Ga", 0.5429, 0.6855, 0.5624], ["Ga", 0.8201, 0.775, 0.4117], ["O", 0.2986, 0.6043, 0.4549], ["O", 0.6926, 0.7125, 0.7973], ["O", 0.726, 0.7551, 0.5514], ["O", 0.4655, 0.1725, 0.6903], ["O", 0.6665, 0.2997, 0.6277], ["O", 0.524, 0.737, 0.7265], ["Ga", 0.1832, 0.1314, 0.6192], ["Ga", 0.5996, 0.5108, 0.3681], ["O", 0.5785, 0.1114, 0.5329], ["N", 0.6933, 0.0876, 0.4324], ["Ga", 0.2212, 0.5777, 0.7735], ["O", 0.5239, 0.5598, 0.6349], ["O", 0.7169, 0.5186, 0.6751], ["O", 0.3698, 0.5573, 0.8025], ["O", 0.9307, 0.7947, 0.4695], ["O", 0.5787, 0.0866, 0.7713], ["O", 0.4446, 0.2451, 0.5621], ["O", 0.6364, 0.3625, 0.4707], ["Zr", 0.9184, 0.5026, 0.6726], ["O", 0.5048, 0.7764, 0.6154], ["O", 0.0952, 0.0149, 0.6809], ["Ga", 0.3255, 0.9107, 0.385], ["N", 0.1407, 0.2407, 0.7641], ["Zr", 0.0481, 0.516, 0.5601], ["Zr", 0.4701, 0.3761, 0.4945], ["O", 0.5144, 0.7975, 0.5036], ["O", 0.9455, 0.8649, 0.7679], ["O", 0.7987, 0.7921, 0.2453], ["O", 0.3388, 0.1271, 0.7906], ["Zr", 0.7019, 0.336, 0.5452], ["O", 0.7582, 0.2607, 0.2721], ["Ga", 0.8572, 0.8517, 0.8367], ["O", 0.259, 0.5213, 0.7003], ["O", 0.916, 0.0388, 0.8304], ["Zr", 0.9183, 0.1843, 0.5969], ["N", 0.9112, 0.5839, 0.2913], ["O", 0.1071, 0.6354, 0.6313], ["O", 0.5996, 0.3564, 0.3445], ["O", 0.8732, 0.5294, 0.5812], ["O", 0.2989, 0.7718, 0.7845], ["N", 0.6955, 0.9561, 0.3072], ["N", 0.0512, 0.3358, 0.4183], ["Ga", 0.6445, 0.0019, 0.5032], ["O", 0.7654, 0.7932, 0.6692], ["Zr", 0.318, 0.7676, 0.6381], ["Zr", 0.0712, 0.2584, 0.8385], ["O", 0.1904, 0.5634, 0.3329], ["O", 0.7787, 0.6099, 0.3865], ["Ga", 0.8274, 0.6896, 0.3056], ["O", 0.6839, 0.8142, 0.4227], ["Ga", 0.078, 0.6557, 0.3267], ["Ga", 0.4898, 0.6836, 0.435], ["Zr", 0.9832, 0.0493, 0.7356], ["Ga", 0.0969, 0.8644, 0.6459], ["N", 0.2819, 0.3189, 0.6327], ["Ga", 0.7897, 0.403, 0.3156], ["Zr", 0.3758, 0.3179, 0.8065], ["O", 0.9124, 0.8569, 0.3464], ["O", 0.0932, 0.4479, 0.8246], ["O", 0.0811, 0.6539, 0.4047], ["Zr", 0.7879, 0.6553, 0.605], ["Zr", 0.3744, 0.008, 0.7423], ["O", 0.2389, 0.8649, 0.6871], ["Ga", 0.6527, 0.945, 0.3807], ["O", 0.6313, 0.6274, 0.3102], ["Zr", 0.6442, 0.1652, 0.6856], ["O", 0.428, 0.5164, 0.5318], ["Zr", 0.5826, 0.2164, 0.4033], ["O", 0.8027, 0.327, 0.7271], ["O", 0.9475, 0.3696, 0.6238], ["O", 0.9465, 0.7051, 0.677], ["O", 0.796, 0.3346, 0.3857], ["O", 0.0431, 0.5418, 0.7402], ["O", 0.2594, 0.3926, 0.3212], ["Ga", 0.087, 0.2525, 0.3546], ["Ga", 0.8592, 0.2615, 0.4366], ["O", 0.5912, 0.8716, 0.8419], ["Ga", 0.1774, 0.3279, 0.6943], ["Ga", 0.6371, 0.7833, 0.2779], ["Zr", 0.5155, 0.367, 0.6429], ["Ga", 0.099, 0.2613, 0.4791], ["O", 0.5515, 0.424, 0.8424], ["Zr", 0.7136, 0.0474, 0.8084], ["O", 0.3396, 0.8616, 0.5681], ["Zr", 0.6489, 0.8839, 0.6711], ["O", 0.7366, 0.0826, 0.6383], ["O", 0.5009, 0.5209, 0.4268], ["O", 0.8695, 0.3343, 0.5107], ["O", 0.3294, 0.8852, 0.4611], ["O", 0.8015, 0.0285, 0.5388], ["Ga", 0.0917, 0.9764, 0.336], ["O", 0.9711, 0.8241, 0.5854], ["O", 0.2567, 0.8097, 0.3184], ["O", 0.0324, 0.0928, 0.578], ["O", 0.8558, 0.235, 0.8332], ["O", 0.1599, 0.1435, 0.3704], ["N", 0.8237, 0.7208, 0.8871], ["H", 0.2349, 0.4663, 0.3148], ["H", 0.2166, 0.9463, 0.2689], ["H", 0.7768, 0.7365, 0.2126], ["H", 0.276, 0.3635, 0.2861], ["H", 0.8933, 0.5063, 0.9094], ["H", 0.7609, 0.3591, 0.9018], ["H", 0.3506, 0.7916, 0.8183], ["H", 0.8936, 0.7369, 0.9161]]}, "definitions": "The barrier for holes is the channel's valence edge less the insulator's, and that for electrons is the insulator's conduction edge less the channel's. By our own rule, the glass's valence edge passes over one filled level for every 20 anions, which in oxides usually puts it 0.2 to 0.7 eV under the highest, and with nitrogen can put it further. Its conduction edge passes over up to as many empty levels that are spread over fewer than ten atoms.", "run_times": ["r²SCAN and HSE06 on the channel in our DFT code, 2 runs (3 to 12 atoms): 24 to 45 s each on 16 vCPUs (AMD EPYC, Intel Xeon).", "melt, quench and vibrations of the glass with PET-MAD, 6 runs (118 atoms): 2,119 to 3,354 s each on 4 vCPUs (AMD EPYC).", "r²SCAN relaxation of the glass in our DFT code, 6 runs (118 atoms): 194 to 654 s each on 16 vCPUs (AMD EPYC).", "levels of the glass in our DFT code, once with HSE06 and twice with dielectric-dependent PBE0, 6 runs (118 atoms): 356 to 758 s each on 16 vCPUs (AMD EPYC, Intel Xeon).", "melt and quench of the film with PET-MAD, 16 runs (143 atoms): 2,160 to 3,757 s each on 4 vCPUs (AMD EPYC).", "relaxation of the sheet on the film with PET-MAD and D3, 16 runs (179 atoms): 588 to 1,234 s each on 4 vCPUs (AMD EPYC).", "r²SCAN+rVV10 relaxation of the stack in our DFT code, 16 runs (179 atoms): 93 to 148 s each on 16 vCPUs (AMD EPYC, Intel Xeon)."]}